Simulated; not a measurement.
{"formula": "Y4Co", "space_group": "Fdd2", "property": "magnetic ground state among collinear orders", "method": {"name": "r²SCAN", "program": "dft", "known_error": "On metals of V to Ni other than oxides and halides in our tests, it told rightly whether a magnet has a net moment or is an antiferromagnet in 82 of 96, made strong magnets' net moments 14% too large on average, and gave moments to 13 of 22 that have no magnetic order. Its competing phases and elements may have used any of our builds. Put on one zero, their energies agreed within 0.13 meV per atom in nine of ten, but about one magnetic run in fifty ended in another state."}, "notes": ["The moments are spins alone, and a site's is that within a sphere whose radius is about 0.4 of its atom's shortest bond.", "A label such as Y1 counts that element's sites, in the structure's order.", "The polarisation is averaged over about 0.1 eV.", "Moments that are too large can reverse the polarisation's sign, as they do in iron.", "r²SCAN puts the magnetic metals Cr, Fe and Co too low in energy beside many of their compounds, so one that has been made can seem unstable, most of all where that element is among its competing phases.", "In our tests r²SCAN made most magnetic metals' net moments too large, a few by over half. A weak moment can be several times too large, and even a large one may not be real."], "caution": "Some of these results are doubtful; see the notes after them.", "structure": {"cell": {"a": 12.452, "b": 12.87, "c": 7.355}, "sites": [["Y", "16b", 0.1188, 0.1679, 0], ["Y", "16b", 0.1207, 0.1668, 0.5072], ["Co", "8a", 0, 0, 0.5088]], "relaxed_in": "r²SCAN", "starting_structure": "a calculated one from the Alexandria database"}, "values": {"magnetic_order": "ferromagnetic", "kind_of_order_is_decided_in_this_method": false, "net_moment_μB_per_formula_unit": 0.83, "magnetisation_T": 0.066, "site_moments_μB": {"Y1": 0.07, "Y2": 0.06, "Co": -0.13}, "spin_polarisation_at_fermi_level_percent": 44, "list_of_orders": [{"order": "parallel spins", "energy_meV_per_magnetic_atom": 0}, {"order": "spins opposed in all of the Co–Co pairs at 4.84 Å (0.2 μB on Co)", "energy_meV_per_magnetic_atom": 2.8}, {"order": "no moments", "energy_meV_per_magnetic_atom": 11.4}, {"order": "spins opposed in half of the Co–Co pairs at 4.84 Å", "energy_meV_per_magnetic_atom": 12.1}]}, "ground_state": {"method": "r²SCAN", "program": "dft", "energy_above_hull_meV_per_atom": 69}, "notes_on_the_results": {"notes": ["By their coarse meshes of k-points, the list's energies can be several meV off.", "The magnetic order is undecided, since the lowest states are too close to rank with confidence. One of them has opposed spins and no net moment, and the values are for another. DFT often gives a metal weak moments that the real one lacks, so this one's may not be real.", "This is the lowest state found from 12 collinear starts. The list's distances and energies, per magnetic atom, are from rougher runs with fewer k-points, on the structure relaxed from parallel spins. With the two compared states relaxed and with the full k-points, the best other state lies 2.2 meV per magnetic atom higher. The atoms that count as magnetic here are half of the Y and all of the Co."]}}